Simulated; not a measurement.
{"formula": "CsLaO2", "space_group": "P6_3/mmc", "property": "effective masses", "method": {"name": "r²SCAN without spin–orbit coupling or phonons, as the bare bands' conductivity masses, averaged over each edge's carriers at 300 K", "program": "The DFT code and BoltzTraP2 26.3.1", "known_error": "In our tests against HSE06 with spin–orbit coupling, r²SCAN's mean masses were 8% off for the electrons of 12 semiconductors and 13% off for the holes of nine, which were mostly too light."}, "notes": ["A carrier's mass is the harmonic mean over directions.", "The distance to the next band is the least at one k-point, among the states within 0.1 eV of the edge.", "The remaining notes are on the crystal's structure and ground state.", "The gap in r²SCAN is typically 20 to 30% too narrow, by our tests."], "caution": "Some of these results are doubtful; see the notes after them.", "values": {"electron_mass_mₑ": 0.57, "electron_masses_by_direction_mₑ": {"in the ab plane": 0.51, "along c": 0.74}, "electron_density_of_states_mass_mₑ": 1.3, "effective_density_of_conduction_states_at_300_K_per_cm3": 3.8e+19, "conduction_bottom_at": "M", "distance_to_the_next_conduction_band_eV": 0.41, "hole_mass_mₑ": 2.7, "hole_masses_by_direction_mₑ": {"in the ab plane": 2.6, "along c": 2.7}, "hole_density_of_states_mass_mₑ": 4.2, "effective_density_of_valence_states_at_300_K_per_cm3": 2.1e+20, "valence_top_at": "K", "distance_to_the_next_valence_band_eV": 0.0}, "structure": {"cell": {"a": 3.768, "c": 13.761}, "sites": [["Cs", "2c", "1/3", "2/3", 0.25], ["La", "2a", 0, 0, 0], ["O", "4f", "1/3", "2/3", 0.5856]], "relaxed_in": "r²SCAN", "starting_structure": "a calculated one from the Materials Project"}, "ground_state": {"method": "r²SCAN", "program": "dft", "energy_above_hull_meV_per_atom": 0, "magnetic_order": "none"}, "notes_on_the_results": {"notes": ["With spin–orbit coupling the valence top is at M, so the holes' masses may differ from these."]}, "run_times": {"this_property": ["r²SCAN single point with band energies, 3 runs (8 atoms, 72 k-points): from 11 s (bands at 32 k-points) to 17 s (bands at 145 k-points) on 4 vCPUs (Intel Xeon), summing to 43 s.", "r²SCAN single point with band energies, 3 runs (8 atoms, 72 k-points): from 7 s (bands at 222 k-points) to 15 s (bands at 320 k-points) on 16 vCPUs (Intel Xeon), summing to 29 s.", "BoltzTraP2, band interpolation and Boltzmann transport (8 atoms, 8 bands, 470 irreducible k-points): 31 s on 4 vCPUs (AMD EPYC).", "Together these used 13 vCPU-minutes."]}}